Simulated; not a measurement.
{"formula": "Ca4Au10In3", "space_group": "Cmce", "property": "orbital make-up of the electronic states", "method": {"name": "r²SCAN, with Löwdin's projections of the states", "program": "our DFT code", "known_error": "In our tests on 61 crystals, our DFT code and VASP agreed within 0.05 eV on a centre and 1 point on a share nine times in ten, but another choice of orbitals often changes a share by 10 to 60% of itself, and typically moves a centre by 0.1 eV, or by 0.3 for an early metal's d and 0.7 for a metal's p."}, "notes": ["Our DFT code projects the states on free atoms' orbitals, made orthogonal by Löwdin's method, and our own script averages over energy, so counts and shares are approximate.", "A shell's centre is the mean energy of the middle 80% of its filled states, over all its element's atoms, and its marks are the means around their 10% and 90% points. Its count includes its share of the bonds, so a formally empty shell has one too.", "Energies are from the Fermi level, and states are counted down to −12 eV, or −17 for In 5s and In 5p. A shell may have gaps between its marks, so its centre is a mean and needn't be a level. Weight in a distant band can pull a mark far out, and the centre too.", "Densities of states are of both spins, and are converged to about 5%, except beside narrow peaks and in dips. Those at the Fermi level are averaged over about 0.1 eV, so beside a steep edge they take in its tail.", "The rest of the states lies in shells that aren't named, such as most elements' outer s, or in no orbital, as between the atoms. Most metals' empty p shells aren't projected on, so their neighbours' counts and shares take in part of that weight.", "The empty d shell of Ca is projected on for the shares, and not for the counts.", "The d shell of Ca is wide enough to take in part of the neighbours' states, so its weight at the Fermi level can be too high.", "These states are calculated without spin–orbit coupling, which would split Au 5d and In 5p."], "structure": {"cell": {"a": 13.842, "b": 10.085, "c": 10.202}, "sites": [["Ca", "8d", 0.3042, 0, 0], ["Ca", "8f", 0, 0.1978, 0.2981], ["Au", "8f", 0, 0.0987, 0.5966], ["Au", "16g", 0.1421, 0.0247, 0.7936], ["Au", "16g", 0.1424, 0.206, 0.016], ["In", "4a", 0, 0, 0], ["In", "8e", 0.25, 0.2321, 0.25]], "relaxed_in": "r²SCAN", "starting_structure": "a measured one from the Crystallography Open Database"}, "values": {"filled_shells": {"Au 5d": {"electrons_per_atom": 9.8, "centre_eV": -4.61, "lower_mark_eV": -5.8, "upper_mark_eV": -3.2}, "In 5s": {"electrons_per_atom": 1.5, "centre_eV": -5.74, "lower_mark_eV": -8.3, "upper_mark_eV": -1.1}, "In 5p": {"electrons_per_atom": 2.6, "centre_eV": -3.27, "lower_mark_eV": -6.3, "upper_mark_eV": -0.4}}, "states_at_the_fermi_level_per_eV_per_atom": 0.29, "mean_states_per_eV_per_atom_in_ranges_from_the_fermi_level": {"−1.5 to 0 eV": 0.32, "−0.3 to 0 eV": 0.32, "0 to 0.3 eV": 0.27, "0 to 1.5 eV": 0.34}, "shares_at_the_fermi_level_percent": {"In 5p": 31, "Ca 3d": 20, "Au 5d": 11, "In 5s": 5, "the rest": 34}, "states_at_the_fermi_level_per_eV_per_atom_of_its_element": {"Ca 3d": 0.25, "Au 5d": 0.053, "In 5s": 0.075, "In 5p": 0.51}}, "ground_state": {"method": "r²SCAN", "program": "our DFT code", "energy_above_hull_meV_per_atom": 0, "magnetic_order": "none"}, "notes_on_the_results": {"notes": ["Within 1.5 eV of the Fermi level the density of states, per eV and atom and averaged over about 0.1 eV, is highest (0.41) at the upper end of that range. Within 1.5 eV of the Fermi level it is lowest (0.26) at +0.10 eV."]}, "run_times": {"this_property": ["Our DFT code, r²SCAN single point with density of states, 2 runs (34 atoms, 100 k-points, 448-point k-mesh for the density of states): 3.6 to 3.7 min each on 16 vCPUs (AMD EPYC).", "Of these, the runs added for the analysis of the shells (methods run: r²SCAN) used 60 vCPU-minutes.", "Of these, the runs added for the analysis of the Fermi level (methods run: r²SCAN) used 58 vCPU-minutes.", "A calculation may also rest on runs that weren't added for it."]}}